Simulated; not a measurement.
{"material": "Ni₃Sn₄ on Ge(001)", "family": "metallic compounds on silicon and germanium", "design": {"semiconductor": "Ge", "face": "(001)", "contact": "Ni3Sn4"}, "name": "Ni₃Sn₄ on Ge(001)", "semiconductor": "Ge", "semiconductor_face": "(001)", "contact": "Ni3Sn4", "contact_structure": "relaxed from COD 2106093", "contact_space_group": "C2/m", "spin": "none, so any magnetic order is left out", "terminating_element": null, "segregated_element": null, "method": "Periodic cells of alternating semiconductor and contact, each with two interfaces and its own orientation of the contact, which takes the strain. The learned potential PET-MAD chose each cell's endings and arrangement. Our DFT code then relaxed all but the semiconductor's middle in r²SCAN (PAW, 480 eV). A barrier joins r²SCAN's Fermi level to the bulk's HSE06 band edges through the electrostatic potential in that middle, with spin–orbit coupling in the valence edge. It and the interface energy are means of the cell's two interfaces. The interface energy is against the bulk semiconductor and the strained contact, whose strain energy is the learned potential's, at the chemical potentials given, which are in the middle of any range that is left free, and against the pure element for any added atoms. That with no reservoir has each cell at the potentials that favour it least, of those that the two crystals allow. A relaxation has settled once its forces are under 0.12 eV/Å and the next step promises under 0.03 eV, or once they are under 0.35 eV/Å and two steps have gained under 0.03 eV.", "check_against_measurements": {"summary": "This method failed its comparison with measurements on such contacts. Against published barriers of 12 compound contacts on Si and Ge, half of them sputtered nitrides and most with one reading, it was 0.30 eV off (root mean square). The difference between two contacts was 0.36 eV off, which is worse than the 0.26 eV of predicting none, and had the right sign in only 7 of 18 pairs that differ by 0.2 eV or more. Three of the nitrides, including the worst miss, had an amorphous layer at the interface, which the calculation lacks, but it fails without them too. SiGe and interface energies are unchecked. So these values are this method's, and aren't known to be a real contact's.", "properties": {}}, "known_limit": "In the comparison with measurements, six of the seven contacts on Ge whose electron barriers were calculated under 0.35 eV measure 0.49 to 0.60 eV. So a low calculated electron barrier on Ge, or a high one for holes, is probably not a real contact's.", "notes": ["every interface is clean and at 0 K; the search lets the outer 3 to 4 Å of each crystal mix, which for a reactive metal can take up most or all of the contact, as that may be only 11 Å thick", "the search is short and can miss the lowest arrangement, and the barriers have no image lowering or band bending", "the k-mesh is shifted to leave out the zone's centre, so states at a band's very edge aren't sampled; a negative barrier means that the Fermi level lies in the band, and its size is rough", "VASP supplied the band edges' small steps from the k-mesh to the true extrema, and the spin–orbit shift"], "caution": "Some of these results are doubtful; see the notes after them.", "electron_barrier_eV": 0.68, "hole_barrier_eV": -0.03, "hse06_band_gap_eV": 0.65, "interface_energy_J_per_m2": 0.7, "interface_energy_with_no_reservoir_J_per_m2": 0.71, "values_are": "means over the cells", "cells_without_a_result": 0, "barrier_standard_error_eV": 0.07, "barrier_standard_error_is": "from the 0.14 eV by which such a contact's cells usually scatter", "chemical_potentials_against_the_elements_eV": {"Ge": 0.0, "Ni": -0.29, "Sn": -0.21}, "cells": [{"contact_face": "(001)", "contact_strains_percent": [-1.0, -1.1], "area_angstrom2": 96.6, "formula": "Ge89Ni36Sn48", "electron_barrier_eV": 0.79, "hole_barrier_eV": -0.14, "interface_energy_J_per_m2": 0.63, "k_mesh": [4, 2, 1], "largest_force_eV_per_angstrom": 0.042, "relaxation_settled": true, "thickest_mixed_layer_angstrom": 0.0, "contact_atoms": 84, "contact_atoms_over_3.6_angstrom_from_the_semiconductors": 60, "structure_from_the_learned_potential": {"lattice_angstrom": [[8.027, 0.0, 0.0], [0.0, 12.04, 0.0], [-2.012, 2.363, 37.082]], "species": ["Sn", "Sn", "Sn", "Sn", "Sn", "Sn", "Sn", "Sn", "Ni", "Ni", "Ni", "Ni", "Sn", "Sn", "Sn", "Sn", "Ni", "Ni", "Sn", "Sn", "Sn", "Ni", "Sn", "Ni", "Ge", "Ge", "Ge", "Ge", "Ge", "Ge", "Ge", "Ge", "Ge", "Ge", "Ge", "Ge", "Ge", "Ge", "Ge", "Ge", "Ge", "Ge", "Ge", "Ge", "Ge", "Ge", "Ge", "Ge", "Ge", "Ge", "Ge", "Ge", "Ge", "Ge", "Ge", "Ge", "Ge", "Ge", "Ge", "Ge", "Ge", "Ge", "Ge", "Ge", "Ge", "Ge", "Ge", "Ge", "Ge", "Ge", "Ge", "Ge", "Ge", "Ge", "Ge", "Ge", "Ge", "Ge", "Ge", "Ge", "Ge", "Ge", "Ge", "Ge", "Ge", "Ge", "Ge", "Ge", "Ge", "Ge", "Ge", "Ge", "Ge", "Ge", "Ge", "Ge", "Ge", "Ge", "Ge", "Ge", "Ge", "Ge", "Ge", "Ge", "Ge", "Ge", "Ge", "Ge", "Ge", "Ge", "Ge", "Ge", "Ge", "Sn", "Sn", "Sn", "Ni", "Ni", "Sn", "Ni", "Ni", "Sn", "Sn", "Sn", "Sn", "Ni", "Ni", "Ni", "Ni", "Sn", "Sn", "Sn", "Sn", "Sn", "Sn", "Sn", "Sn", "Ni", "Ni", "Ni", "Ni", "Ni", "Ni", "Ni", "Ni", "Sn", "Sn", "Sn", "Sn", "Sn", "Sn", "Sn", "Sn", "Ni", "Ni", "Ni", "Ni", "Sn", "Sn", "Sn", "Sn", "Sn", "Sn", "Sn", "Sn", "Ni", "Ni", "Ni", "Ni", "Ni", "Ni", "Ni", "Ni"], "cartesian_positions_angstrom": [[4.019, 0.633, -15.762], [8.032, 0.628, -15.751], [6.011, 6.675, -15.716], [2.028, 6.676, -15.716], [8.032, 3.916, -15.322], [4.019, 3.945, -15.26], [2.03, 9.85, -15.088], [6.008, 9.85, -15.087], [6.003, 0.168, -14.2], [2.034, 0.168, -14.2], [8.033, 6.197, -14.155], [4.02, 6.215, -14.058], [2.039, 2.522, -13.401], [6.0, 2.523, -13.4], [8.033, 8.526, -13.111], [4.019, 8.534, -12.995], [8.035, 3.939, -12.79], [4.021, 4.018, -12.61], [8.033, 11.868, -12.568], [6.108, 5.668, -12.548], [1.934, 5.669, -12.55], [1.984, 10.162, -12.501], [4.02, 11.797, -12.511], [6.054, 10.16, -12.5], [8.031, 2.202, -11.199], [4.02, 2.164, -11.109], [4.018, 5.116, -10.56], [1.348, 10.04, -10.211], [6.69, 10.038, -10.212], [1.357, 6.038, -9.883], [6.687, 6.038, -9.884], [1.974, 1.996, -9.744], [6.064, 1.994, -9.742], [1.91, 8.125, -8.659], [6.129, 8.124, -8.66], [6.089, 11.893, -8.574], [1.948, 11.897, -8.573], [1.963, 4.065, -8.45], [6.074, 4.066, -8.452], [4.018, 8.053, -7.29], [4.018, 11.96, -7.192], [8.032, 8.071, -7.092], [8.031, 12.028, -7.074], [4.019, 4.065, -7.074], [8.031, 4.008, -6.979], [4.014, 1.972, -5.73], [4.015, 6.096, -5.714], [4.014, 9.994, -5.722], [0.0, 1.977, -5.643], [0.001, 6.062, -5.659], [0.001, 10.042, -5.65], [6.02, 10.033, -4.257], [6.02, 2.007, -4.257], [6.02, 6.02, -4.257], [2.007, 10.033, -4.257], [2.007, 2.007, -4.257], [2.007, 6.02, -4.257], [6.02, 12.04, -2.838], [6.02, 4.013, -2.838], [6.02, 8.027, -2.838], [2.007, 12.04, -2.838], [2.007, 4.013, -2.838], [2.007, 8.027, -2.838], [0.0, 8.027, -1.419], [0.0, 0.0, -1.419], [0.0, 4.013, -1.419], [4.013, 8.027, -1.419], [4.013, 0.0, -1.419], [4.013, 4.013, -1.419], [0.0, 10.033, 0.0], [0.0, 2.007, 0.0], [0.0, 6.02, 0.0], [4.013, 10.033, 0.0], [4.013, 2.007, 0.0], [4.013, 6.02, 0.0], [2.007, 6.02, 1.419], [2.007, 10.033, 1.419], [2.007, 2.007, 1.419], [6.02, 6.02, 1.419], [6.02, 10.033, 1.419], [6.02, 2.007, 1.419], [2.007, 8.027, 2.838], [2.007, 12.04, 2.838], [2.007, 4.013, 2.838], [6.02, 8.027, 2.838], [6.02, 12.04, 2.838], [6.02, 4.013, 2.838], [4.013, 4.013, 4.257], [4.013, 8.027, 4.257], [4.013, 0.0, 4.257], [8.027, 4.013, 4.257], [8.027, 8.027, 4.257], [8.027, 0.0, 4.257], [4.01, 6.023, 5.659], [4.01, 10.073, 5.736], [4.011, 1.963, 5.691], [8.023, 6.069, 5.731], [8.024, 9.968, 5.738], [8.024, 2.018, 5.604], [1.951, 1.935, 7.056], [6.068, 1.936, 7.056], [2.051, 6.16, 7.134], [5.966, 6.159, 7.135], [6.008, 9.958, 7.217], [2.011, 9.962, 7.218], [1.997, 4.022, 8.315], [6.017, 4.021, 8.315], [6.729, 12.007, 8.436], [1.289, 12.009, 8.439], [2.651, 8.048, 8.751], [5.363, 8.047, 8.751], [4.006, 3.828, 9.713], [8.019, 3.888, 9.737], [6.033, 0.47, 10.987], [1.99, 0.471, 10.988], [-0.004, 6.32, 11.026], [5.993, 7.96, 11.035], [2.023, 7.96, 11.036], [4.01, 6.24, 11.087], [4.01, 2.105, 11.296], [-0.004, 2.132, 11.312], [8.02, 9.615, 11.54], [4.007, 9.602, 11.604], [2.006, 3.566, 11.952], [6.012, 3.566, 11.953], [4.011, 11.934, 12.574], [-0.002, 11.938, 12.612], [6.027, 5.925, 12.737], [1.993, 5.925, 12.737], [6.03, 8.289, 13.613], [1.989, 8.288, 13.613], [4.01, 2.153, 13.841], [-0.004, 2.154, 13.85], [6.012, 11.464, 14.197], [2.01, 11.464, 14.198], [-0.003, 5.469, 14.289], [4.01, 5.469, 14.294], [6.017, 3.775, 14.544], [-0.002, 9.807, 14.38], [2.005, 3.775, 14.544], [4.011, 9.798, 14.387], [6.018, 9.434, 16.056], [-0.002, 3.377, 16.144], [2.005, 9.434, 16.056], [4.01, 3.373, 16.142], [6.016, 1.646, 16.268], [-0.002, 7.73, 16.173], [2.007, 1.645, 16.268], [4.012, 7.73, 16.171], [6.018, 4.94, 16.867], [-0.003, 10.942, 16.836], [2.005, 4.938, 16.872], [4.012, 10.943, 16.838], [6.018, 7.27, 17.767], [-0.003, 1.191, 17.838], [2.006, 7.27, 17.765], [4.013, 1.191, 17.842], [6.02, 9.564, 18.754], [-0.003, 3.52, 18.752], [2.006, 9.565, 18.754], [4.013, 3.52, 18.752], [6.02, 0.737, 19.439], [0.002, 6.81, 19.338], [2.005, 0.737, 19.431], [4.008, 6.81, 19.338], [6.019, 5.08, 19.47], [0.003, 11.071, 19.535], [2.006, 5.086, 19.484], [4.011, 11.071, 19.537], [6.02, 10.711, 21.203], [0.005, 4.689, 21.078], [2.007, 10.705, 21.22], [4.008, 4.689, 21.079]]}, "structure_relaxed_in_r2scan": {"lattice_angstrom": [[8.027, 0.0, 0.0], [0.0, 12.04, 0.0], [-2.013, 2.475, 37.059]], "species": ["Sn", "Sn", "Sn", "Sn", "Sn", "Sn", "Sn", "Sn", "Ni", "Ni", "Ni", "Ni", "Sn", "Sn", "Sn", "Sn", "Ni", "Ni", "Sn", "Sn", "Sn", "Ni", "Sn", "Ni", "Ge", "Ge", "Ge", "Ge", "Ge", "Ge", "Ge", "Ge", "Ge", "Ge", "Ge", "Ge", "Ge", "Ge", "Ge", "Ge", "Ge", "Ge", "Ge", "Ge", "Ge", "Ge", "Ge", "Ge", "Ge", "Ge", "Ge", "Ge", "Ge", "Ge", "Ge", "Ge", "Ge", "Ge", "Ge", "Ge", "Ge", "Ge", "Ge", "Ge", "Ge", "Ge", "Ge", "Ge", "Ge", "Ge", "Ge", "Ge", "Ge", "Ge", "Ge", "Ge", "Ge", "Ge", "Ge", "Ge", "Ge", "Ge", "Ge", "Ge", "Ge", "Ge", "Ge", "Ge", "Ge", "Ge", "Ge", "Ge", "Ge", "Ge", "Ge", "Ge", "Ge", "Ge", "Ge", "Ge", "Ge", "Ge", "Ge", "Ge", "Ge", "Ge", "Ge", "Ge", "Ge", "Ge", "Ge", "Ge", "Ge", "Sn", "Sn", "Sn", "Ni", "Ni", "Sn", "Ni", "Ni", "Sn", "Sn", "Sn", "Sn", "Ni", "Ni", "Ni", "Ni", "Sn", "Sn", "Sn", "Sn", "Sn", "Sn", "Sn", "Sn", "Ni", "Ni", "Ni", "Ni", "Ni", "Ni", "Ni", "Ni", "Sn", "Sn", "Sn", "Sn", "Sn", "Sn", "Sn", "Sn", "Ni", "Ni", "Ni", "Ni", "Sn", "Sn", "Sn", "Sn", "Sn", "Sn", "Sn", "Sn", "Ni", "Ni", "Ni", "Ni", "Ni", "Ni", "Ni", "Ni"], "cartesian_positions_angstrom": [[4.015, 0.554, -15.742], [8.032, 0.533, -15.714], [5.987, 6.59, -15.671], [2.047, 6.589, -15.674], [8.028, 3.805, -15.318], [4.019, 3.884, -15.23], [2.032, 9.742, -15.029], [6.001, 9.743, -15.028], [5.992, 0.088, -14.201], [2.041, 0.086, -14.195], [8.03, 6.109, -14.198], [4.017, 6.167, -13.911], [2.074, 2.428, -13.393], [5.959, 2.427, -13.392], [8.028, 8.443, -13.076], [4.014, 8.514, -12.794], [8.03, 3.777, -12.797], [4.016, 4.004, -12.602], [8.028, 11.801, -12.545], [6.241, 5.511, -12.532], [1.792, 5.511, -12.535], [1.976, 10.125, -12.48], [4.018, 11.768, -12.456], [6.055, 10.126, -12.48], [8.029, 2.124, -11.161], [4.015, 2.162, -11.098], [4.014, 6.046, -11.083], [1.328, 10.06, -10.174], [6.697, 10.063, -10.174], [1.318, 6.058, -9.865], [6.713, 6.059, -9.864], [1.98, 2.016, -9.712], [6.05, 2.016, -9.713], [1.91, 8.145, -8.645], [6.117, 8.147, -8.645], [6.073, 11.908, -8.551], [1.956, 11.907, -8.552], [1.948, 4.105, -8.456], [6.081, 4.105, -8.456], [4.014, 8.053, -7.273], [4.014, 11.974, -7.166], [8.027, 8.074, -7.082], [8.028, 12.045, -7.068], [4.014, 4.091, -7.105], [8.028, 4.022, -6.981], [4.014, 1.997, -5.744], [4.014, 6.098, -5.71], [4.013, 10.003, -5.713], [0.0, 1.991, -5.641], [0.0, 6.069, -5.654], [0.0, 10.055, -5.649], [6.02, 10.033, -4.257], [6.02, 2.007, -4.257], [6.02, 6.02, -4.257], [2.007, 10.033, -4.257], [2.007, 2.007, -4.257], [2.007, 6.02, -4.257], [6.02, 12.04, -2.838], [6.02, 4.013, -2.838], [6.02, 8.027, -2.838], [2.007, 12.04, -2.838], [2.007, 4.013, -2.838], [2.007, 8.027, -2.838], [0.0, 8.027, -1.419], [0.0, 0.0, -1.419], [0.0, 4.013, -1.419], [4.013, 8.027, -1.419], [4.013, 0.0, -1.419], [4.013, 4.013, -1.419], [0.0, 10.033, 0.0], [0.0, 2.007, 0.0], [0.0, 6.02, 0.0], [4.013, 10.033, 0.0], [4.013, 2.007, 0.0], [4.013, 6.02, 0.0], [2.007, 6.02, 1.419], [2.007, 10.033, 1.419], [2.007, 2.007, 1.419], [6.02, 6.02, 1.419], [6.02, 10.033, 1.419], [6.02, 2.007, 1.419], [2.007, 8.027, 2.838], [2.007, 12.04, 2.838], [2.007, 4.013, 2.838], [6.02, 8.027, 2.838], [6.02, 12.04, 2.838], [6.02, 4.013, 2.838], [4.013, 4.013, 4.257], [4.013, 8.027, 4.257], [4.013, 0.0, 4.257], [8.027, 4.013, 4.257], [8.027, 8.027, 4.257], [8.027, 0.0, 4.257], [4.013, 6.021, 5.651], [4.013, 10.074, 5.733], [4.013, 1.965, 5.685], [8.026, 6.065, 5.722], [8.026, 9.972, 5.732], [8.026, 2.018, 5.601], [1.956, 1.912, 7.047], [6.07, 1.913, 7.049], [2.054, 6.155, 7.125], [5.972, 6.156, 7.125], [6.016, 9.947, 7.206], [2.01, 9.948, 7.205], [2.001, 4.008, 8.296], [6.023, 4.01, 8.297], [6.734, 12.002, 8.433], [1.295, 12.0, 8.432], [2.673, 8.031, 8.725], [5.347, 8.031, 8.726], [4.011, 3.853, 9.712], [8.026, 3.913, 9.734], [6.041, 0.445, 10.986], [1.981, 0.439, 10.984], [-0.001, 6.332, 11.038], [5.986, 7.96, 11.039], [2.035, 7.958, 11.037], [4.01, 6.252, 11.073], [4.011, 2.097, 11.28], [-0.001, 2.144, 11.301], [8.027, 9.609, 11.567], [4.008, 9.611, 11.601], [2.012, 3.573, 11.94], [6.012, 3.571, 11.94], [4.009, 11.956, 12.545], [-0.0, 11.954, 12.604], [6.025, 5.927, 12.74], [1.999, 5.929, 12.742], [6.026, 8.297, 13.608], [1.994, 8.296, 13.606], [4.01, 2.156, 13.837], [-0.002, 2.162, 13.846], [6.011, 11.473, 14.181], [2.011, 11.465, 14.179], [0.0, 5.467, 14.265], [4.011, 5.485, 14.273], [6.012, 3.804, 14.535], [-0.004, 9.823, 14.386], [2.012, 3.803, 14.536], [4.012, 9.828, 14.379], [6.014, 9.423, 16.066], [-0.002, 3.345, 16.144], [2.009, 9.421, 16.061], [4.012, 3.351, 16.144], [6.012, 1.64, 16.259], [-0.005, 7.723, 16.14], [2.011, 1.642, 16.26], [4.014, 7.724, 16.149], [6.022, 4.952, 16.858], [-0.006, 10.94, 16.846], [2.001, 4.946, 16.865], [4.014, 10.946, 16.844], [6.02, 7.288, 17.769], [-0.005, 1.205, 17.839], [2.002, 7.284, 17.75], [4.013, 1.204, 17.852], [6.017, 9.591, 18.759], [-0.002, 3.548, 18.736], [2.004, 9.593, 18.738], [4.011, 3.545, 18.738], [6.019, 0.755, 19.461], [0.01, 6.85, 19.358], [2.002, 0.761, 19.45], [3.999, 6.849, 19.352], [6.017, 5.137, 19.45], [0.009, 11.114, 19.534], [2.005, 5.151, 19.481], [3.999, 11.113, 19.534], [6.017, 10.714, 21.207], [0.003, 4.682, 21.058], [2.004, 10.7, 21.234], [4.004, 4.682, 21.059]]}}, {"contact_face": "(10-1)", "contact_strains_percent": [0.9, -1.0], "area_angstrom2": 96.6, "formula": "Ge102Ni31Sn42", "electron_barrier_eV": 0.56, "hole_barrier_eV": 0.09, "interface_energy_J_per_m2": 0.72, "rough_electron_barriers_at_the_semiconductors_upper_and_lower_faces_from_the_field_in_its_middle_eV": [0.51, 0.61], "k_mesh": [4, 2, 1], "largest_force_eV_per_angstrom": 0.114, "relaxation_settled": true, "thickest_mixed_layer_angstrom": 0.0, "contact_atoms": 73, "contact_atoms_over_3.6_angstrom_from_the_semiconductors": 47, "structure_from_the_learned_potential": {"lattice_angstrom": [[8.027, 0.0, 0.0], [0.0, 12.04, 0.0], [1.968, -2.672, 38.052]], "species": ["Ni", "Ni", "Ni", "Ni", "Sn", "Sn", "Sn", "Sn", "Sn", "Sn", "Sn", "Sn", "Ni", "Ni", "Ni", "Ni", "Ni", "Ni", "Sn", "Sn", "Ge", "Ge", "Ge", "Ge", "Ge", "Ge", "Ge", "Ge", "Ge", "Ge", "Ge", "Ge", "Ge", "Ge", "Ge", "Ge", "Ge", "Ge", "Ge", "Ge", "Ge", "Ge", "Ge", "Ge", "Ge", "Ge", "Ge", "Ge", "Ge", "Ge", "Ge", "Ge", "Ge", "Ge", "Ge", "Ge", "Ge", "Ge", "Ge", "Ge", "Ge", "Ge", "Ge", "Ge", "Ge", "Ge", "Ge", "Ge", "Ge", "Ge", "Ge", "Ge", "Ge", "Ge", "Ge", "Ge", "Ge", "Ge", "Ge", "Ge", "Ge", "Ge", "Ge", "Ge", "Ge", "Ge", "Ge", "Ge", "Ge", "Ge", "Ge", "Ge", "Ge", "Ge", "Ge", "Ge", "Ge", "Ge", "Ge", "Ge", "Ge", "Ge", "Ge", "Ge", "Ge", "Ge", "Ge", "Ge", "Ge", "Ge", "Ge", "Ge", "Ge", "Ge", "Ge", "Ge", "Ge", "Ge", "Ge", "Ge", "Ge", "Ge", "Ni", "Sn", "Sn", "Sn", "Sn", "Sn", "Sn", "Sn", "Sn", "Ni", "Ni", "Ni", "Ni", "Ni", "Ni", "Sn", "Sn", "Sn", "Sn", "Sn", "Sn", "Sn", "Sn", "Ni", "Ni", "Ni", "Ni", "Ni", "Ni", "Sn", "Sn", "Sn", "Sn", "Sn", "Sn", "Sn", "Sn", "Ni", "Ni", "Ni", "Ni", "Ni", "Ni", "Sn", "Sn", "Sn", "Sn", "Sn", "Sn", "Sn", "Sn", "Ni", "Ni"], "cartesian_positions_angstrom": [[2.013, 5.792, -15.48], [6.023, 5.792, -15.481], [6.03, 8.492, -14.91], [2.006, 8.492, -14.909], [8.032, 1.94, -14.906], [4.02, 1.954, -14.886], [4.019, 6.84, -14.17], [8.032, 6.824, -14.15], [6.027, 11.225, -14.132], [2.011, 11.225, -14.131], [2.014, 4.025, -13.7], [6.022, 4.025, -13.7], [4.019, 9.618, -13.555], [8.032, 9.63, -13.537], [4.019, 0.391, -12.9], [8.033, 0.392, -12.842], [8.033, 2.941, -12.519], [4.019, 2.95, -12.44], [6.026, 8.445, -12.305], [2.016, 8.446, -12.305], [1.991, 1.543, -12.036], [6.048, 1.543, -12.034], [4.019, 5.313, -11.728], [8.032, 5.25, -11.695], [4.017, 10.647, -11.391], [8.03, 10.639, -11.357], [2.014, 5.968, -10.288], [6.026, 5.967, -10.287], [6.014, 10.164, -9.918], [2.022, 10.165, -9.919], [5.293, 2.043, -9.751], [2.75, 2.043, -9.752], [6.026, 7.983, -8.682], [2.012, 7.984, -8.682], [2.062, 4.102, -8.59], [5.98, 4.101, -8.588], [2.075, 0.063, -8.411], [5.966, 0.062, -8.411], [8.032, 7.997, -7.194], [4.018, 7.993, -7.194], [8.034, 3.993, -7.201], [4.019, 4.093, -7.087], [8.032, 0.051, -7.087], [4.02, 11.995, -6.951], [4.014, 2.045, -5.667], [4.014, 6.058, -5.666], [4.014, 9.953, -5.66], [0.001, 2.044, -5.679], [0.001, 5.997, -5.725], [0.001, 10.021, -5.72], [6.02, 10.033, -4.257], [6.02, 2.007, -4.257], [6.02, 6.02, -4.257], [2.007, 10.033, -4.257], [2.007, 2.007, -4.257], [2.007, 6.02, -4.257], [6.02, 12.04, -2.838], [6.02, 4.013, -2.838], [6.02, 8.027, -2.838], [2.007, 12.04, -2.838], [2.007, 4.013, -2.838], [2.007, 8.027, -2.838], [0.0, 8.027, -1.419], [0.0, 0.0, -1.419], [0.0, 4.013, -1.419], [4.013, 8.027, -1.419], [4.013, 0.0, -1.419], [4.013, 4.013, -1.419], [0.0, 10.033, 0.0], [0.0, 2.007, 0.0], [0.0, 6.02, 0.0], [4.013, 10.033, 0.0], [4.013, 2.007, 0.0], [4.013, 6.02, 0.0], [2.007, 6.02, 1.419], [2.007, 10.033, 1.419], [2.007, 2.007, 1.419], [6.02, 6.02, 1.419], [6.02, 10.033, 1.419], [6.02, 2.007, 1.419], [2.007, 8.027, 2.838], [2.007, 12.04, 2.838], [2.007, 4.013, 2.838], [6.02, 8.027, 2.838], [6.02, 12.04, 2.838], [6.02, 4.013, 2.838], [4.013, 4.013, 4.257], [4.013, 8.027, 4.257], [4.013, 0.0, 4.257], [8.027, 4.013, 4.257], [8.027, 8.027, 4.257], [8.027, 0.0, 4.257], [4.009, 6.011, 5.665], [4.027, 10.053, 5.684], [4.024, 1.998, 5.697], [8.027, 6.008, 5.671], [8.006, 10.049, 5.689], [8.002, 1.999, 5.7], [2.009, 5.987, 7.08], [2.008, 10.113, 7.074], [2.0, 1.96, 7.095], [6.012, 5.986, 7.085], [6.01, 10.048, 7.16], [6.009, 2.025, 7.18], [2.023, 8.073, 8.374], [2.005, 3.945, 8.497], [6.016, 7.97, 8.507], [5.998, 4.052, 8.619], [6.016, 0.018, 8.645], [1.986, 0.017, 8.623], [0.058, 8.017, 9.817], [3.962, 7.937, 9.859], [0.036, 3.998, 9.968], [3.957, 3.903, 10.037], [3.991, 12.01, 10.113], [8.018, 0.04, 10.129], [0.669, 6.053, 11.149], [3.197, 5.96, 11.188], [8.017, 9.921, 11.365], [3.976, 9.866, 11.378], [8.012, 2.11, 11.549], [3.977, 1.967, 11.639], [3.949, 4.116, 12.843], [6.003, 9.436, 13.018], [1.968, 9.421, 13.054], [6.048, 2.562, 13.327], [1.91, 2.514, 13.373], [7.987, 6.428, 13.663], [3.982, 6.55, 13.681], [3.97, 11.654, 14.146], [7.997, 11.652, 14.158], [5.952, 4.956, 14.365], [1.993, 4.941, 14.39], [6.001, 7.653, 14.77], [1.959, 7.648, 14.824], [5.984, 10.41, 15.423], [1.974, 10.408, 15.445], [7.981, 3.907, 15.584], [3.985, 3.863, 15.595], [7.987, 8.813, 16.015], [3.986, 8.819, 16.032], [5.986, 1.064, 16.1], [1.969, 1.049, 16.128], [5.982, 5.996, 16.729], [1.972, 5.988, 16.739], [7.987, 11.464, 16.8], [3.984, 11.465, 16.795], [7.989, 2.148, 17.374], [3.98, 2.134, 17.375], [7.992, 4.882, 18.064], [3.979, 4.881, 18.065], [1.972, 10.366, 18.118], [5.988, 10.366, 18.113], [5.985, 3.252, 18.62], [1.972, 3.25, 18.624], [7.988, 7.544, 18.748], [3.982, 7.543, 18.751], [3.981, 0.425, 19.223], [7.99, 0.431, 19.221], [5.984, 5.924, 19.374], [1.975, 5.924, 19.376], [5.986, 8.649, 19.973], [1.972, 8.641, 19.965], [5.987, 11.367, 20.551], [1.973, 11.373, 20.55], [7.995, 4.836, 20.717], [3.978, 4.836, 20.719], [3.976, 9.748, 21.174], [7.997, 9.747, 21.173], [5.986, 2.03, 21.318], [1.973, 2.028, 21.322], [1.972, 6.925, 21.829], [5.986, 6.925, 21.825], [3.986, 0.396, 21.862], [7.988, 0.396, 21.862]]}, "structure_relaxed_in_r2scan": {"lattice_angstrom": [[8.027, 0.0, 0.0], [0.0, 12.04, 0.0], [1.968, -2.703, 38.085]], "species": ["Ni", "Ni", "Ni", "Ni", "Sn", "Sn", "Sn", "Sn", "Sn", "Sn", "Sn", "Sn", "Ni", "Ni", "Ni", "Ni", "Ni", "Ni", "Sn", "Sn", "Ge", "Ge", "Ge", "Ge", "Ge", "Ge", "Ge", "Ge", "Ge", "Ge", "Ge", "Ge", "Ge", "Ge", "Ge", "Ge", "Ge", "Ge", "Ge", "Ge", "Ge", "Ge", "Ge", "Ge", "Ge", "Ge", "Ge", "Ge", "Ge", "Ge", "Ge", "Ge", "Ge", "Ge", "Ge", "Ge", "Ge", "Ge", "Ge", "Ge", "Ge", "Ge", "Ge", "Ge", "Ge", "Ge", "Ge", "Ge", "Ge", "Ge", "Ge", "Ge", "Ge", "Ge", "Ge", "Ge", "Ge", "Ge", "Ge", "Ge", "Ge", "Ge", "Ge", "Ge", "Ge", "Ge", "Ge", "Ge", "Ge", "Ge", "Ge", "Ge", "Ge", "Ge", "Ge", "Ge", "Ge", "Ge", "Ge", "Ge", "Ge", "Ge", "Ge", "Ge", "Ge", "Ge", "Ge", "Ge", "Ge", "Ge", "Ge", "Ge", "Ge", "Ge", "Ge", "Ge", "Ge", "Ge", "Ge", "Ge", "Ge", "Ge", "Ni", "Sn", "Sn", "Sn", "Sn", "Sn", "Sn", "Sn", "Sn", "Ni", "Ni", "Ni", "Ni", "Ni", "Ni", "Sn", "Sn", "Sn", "Sn", "Sn", "Sn", "Sn", "Sn", "Ni", "Ni", "Ni", "Ni", "Ni", "Ni", "Sn", "Sn", "Sn", "Sn", "Sn", "Sn", "Sn", "Sn", "Ni", "Ni", "Ni", "Ni", "Ni", "Ni", "Sn", "Sn", "Sn", "Sn", "Sn", "Sn", "Sn", "Sn", "Ni", "Ni"], "cartesian_positions_angstrom": [[2.013, 5.811, -15.496], [6.024, 5.812, -15.492], [6.034, 8.502, -14.939], [2.004, 8.494, -14.941], [8.031, 1.971, -14.908], [4.018, 1.978, -14.891], [4.02, 6.875, -14.159], [8.031, 6.856, -14.134], [6.027, 11.22, -14.131], [2.01, 11.22, -14.13], [2.015, 4.043, -13.693], [6.023, 4.042, -13.693], [4.018, 9.626, -13.589], [8.034, 9.653, -13.563], [4.019, 0.411, -12.912], [8.031, 0.429, -12.829], [8.032, 2.96, -12.5], [4.019, 2.988, -12.446], [6.021, 8.433, -12.31], [2.017, 8.433, -12.311], [2.008, 1.544, -12.039], [6.029, 1.544, -12.038], [4.017, 5.371, -11.726], [8.03, 5.314, -11.685], [4.016, 10.66, -11.407], [8.031, 10.651, -11.365], [2.014, 5.902, -10.212], [6.019, 5.9, -10.21], [6.008, 10.153, -9.919], [2.025, 10.156, -9.916], [5.292, 2.026, -9.739], [2.742, 2.027, -9.739], [6.028, 7.962, -8.69], [2.002, 7.963, -8.689], [2.053, 4.06, -8.539], [5.98, 4.059, -8.539], [2.072, 0.05, -8.406], [5.959, 0.048, -8.407], [8.028, 7.992, -7.199], [4.015, 7.987, -7.207], [8.029, 3.979, -7.161], [4.016, 4.071, -7.059], [8.028, 0.05, -7.083], [4.016, 11.997, -6.946], [4.014, 2.039, -5.656], [4.013, 6.058, -5.667], [4.014, 9.944, -5.668], [0.001, 2.034, -5.663], [0.001, 6.004, -5.724], [0.001, 10.014, -5.729], [6.02, 10.033, -4.257], [6.02, 2.007, -4.257], [6.02, 6.02, -4.257], [2.007, 10.033, -4.257], [2.007, 2.007, -4.257], [2.007, 6.02, -4.257], [6.02, 12.04, -2.838], [6.02, 4.013, -2.838], [6.02, 8.027, -2.838], [2.007, 12.04, -2.838], [2.007, 4.013, -2.838], [2.007, 8.027, -2.838], [0.0, 8.027, -1.419], [0.0, 0.0, -1.419], [0.0, 4.013, -1.419], [4.013, 8.027, -1.419], [4.013, 0.0, -1.419], [4.013, 4.013, -1.419], [0.0, 10.033, 0.0], [0.0, 2.007, 0.0], [0.0, 6.02, 0.0], [4.013, 10.033, 0.0], [4.013, 2.007, 0.0], [4.013, 6.02, 0.0], [2.007, 6.02, 1.419], [2.007, 10.033, 1.419], [2.007, 2.007, 1.419], [6.02, 6.02, 1.419], [6.02, 10.033, 1.419], [6.02, 2.007, 1.419], [2.007, 8.027, 2.838], [2.007, 12.04, 2.838], [2.007, 4.013, 2.838], [6.02, 8.027, 2.838], [6.02, 12.04, 2.838], [6.02, 4.013, 2.838], [4.013, 4.013, 4.257], [4.013, 8.027, 4.257], [4.013, 0.0, 4.257], [8.027, 4.013, 4.257], [8.027, 8.027, 4.257], [8.027, 0.0, 4.257], [4.008, 6.013, 5.662], [4.029, 10.052, 5.692], [4.024, 1.996, 5.694], [8.026, 6.014, 5.662], [8.007, 10.047, 5.702], [8.0, 1.995, 5.693], [2.004, 5.996, 7.07], [2.012, 10.108, 7.095], [1.997, 1.951, 7.084], [6.016, 6.002, 7.069], [6.008, 10.051, 7.177], [6.01, 2.011, 7.172], [2.022, 8.058, 8.397], [1.985, 3.952, 8.45], [6.008, 7.968, 8.515], [6.017, 4.058, 8.567], [6.013, 0.022, 8.653], [1.986, 0.022, 8.634], [0.051, 8.003, 9.828], [3.961, 7.936, 9.888], [0.036, 3.989, 9.942], [3.955, 3.93, 9.921], [3.992, 12.036, 10.116], [8.015, 0.037, 10.132], [0.683, 6.026, 11.143], [3.212, 5.921, 11.19], [8.021, 9.923, 11.359], [3.975, 9.9, 11.383], [8.024, 2.105, 11.54], [3.992, 2.062, 11.54], [3.941, 4.101, 12.931], [6.006, 9.439, 13.007], [1.972, 9.42, 13.043], [6.045, 2.57, 13.302], [1.934, 2.497, 13.365], [7.993, 6.459, 13.652], [3.988, 6.567, 13.677], [3.97, 11.687, 14.136], [8.001, 11.665, 14.147], [5.975, 4.978, 14.354], [1.981, 4.95, 14.369], [6.006, 7.655, 14.765], [1.964, 7.659, 14.823], [5.987, 10.403, 15.432], [1.976, 10.408, 15.448], [7.983, 3.909, 15.578], [3.994, 3.892, 15.607], [7.99, 8.838, 16.014], [3.989, 8.843, 16.026], [5.988, 1.067, 16.062], [1.975, 1.047, 16.102], [5.99, 5.984, 16.722], [1.971, 5.979, 16.726], [7.989, 11.5, 16.799], [3.986, 11.485, 16.802], [7.994, 2.145, 17.39], [3.983, 2.131, 17.385], [7.992, 4.853, 18.07], [3.981, 4.842, 18.075], [1.97, 10.382, 18.126], [5.992, 10.39, 18.126], [5.991, 3.243, 18.65], [1.97, 3.251, 18.659], [7.986, 7.557, 18.72], [3.99, 7.554, 18.719], [3.982, 0.402, 19.236], [7.994, 0.418, 19.243], [5.986, 5.951, 19.351], [1.976, 5.958, 19.354], [5.987, 8.651, 19.984], [1.973, 8.632, 19.96], [5.989, 11.331, 20.587], [1.972, 11.333, 20.587], [7.997, 4.844, 20.723], [3.976, 4.842, 20.722], [3.97, 9.726, 21.204], [8.003, 9.728, 21.206], [5.989, 2.024, 21.31], [1.972, 2.028, 21.318], [1.974, 6.903, 21.825], [5.988, 6.902, 21.824], [3.983, 0.412, 21.879], [7.99, 0.41, 21.887]]}}, {"contact_face": "(111)", "contact_strains_percent": [-1.1, -3.9], "area_angstrom2": 80.5, "formula": "Ge95Ni29Sn40", "electron_barrier_eV": 0.66, "hole_barrier_eV": -0.01, "interface_energy_J_per_m2": 0.77, "k_mesh": [4, 4, 1], "largest_force_eV_per_angstrom": 0.067, "relaxation_settled": true, "thickest_mixed_layer_angstrom": 0.0, "contact_atoms": 69, "contact_atoms_over_3.6_angstrom_from_the_semiconductors": 48, "structure_from_the_learned_potential": {"lattice_angstrom": [[4.013, 8.027, 0.0], [-8.027, 4.013, 0.0], [-0.265, 3.858, 42.548]], "species": ["Ni", "Ni", "Sn", "Sn", "Sn", "Sn", "Ni", "Sn", "Ni", "Sn", "Sn", "Sn", "Ni", "Ni", "Ni", "Ge", "Ge", "Ge", "Ge", "Ge", "Ge", "Ge", "Ge", "Ge", "Ge", "Ge", "Ge", "Ge", "Ge", "Ge", "Ge", "Ge", "Ge", "Ge", "Ge", "Ge", "Ge", "Ge", "Ge", "Ge", "Ge", "Ge", "Ge", "Ge", "Ge", "Ge", "Ge", "Ge", "Ge", "Ge", "Ge", "Ge", "Ge", "Ge", "Ge", "Ge", "Ge", "Ge", "Ge", "Ge", "Ge", "Ge", "Ge", "Ge", "Ge", "Ge", "Ge", "Ge", "Ge", "Ge", "Ge", "Ge", "Ge", "Ge", "Ge", "Ge", "Ge", "Ge", "Ge", "Ge", "Ge", "Ge", "Ge", "Ge", "Ge", "Ge", "Ge", "Ge", "Ge", "Ge", "Ge", "Ge", "Ge", "Ge", "Ge", "Ge", "Ge", "Ge", "Ge", "Ge", "Ge", "Ge", "Ge", "Ge", "Ge", "Ge", "Ge", "Ge", "Ge", "Ge", "Sn", "Sn", "Sn", "Ni", "Sn", "Sn", "Sn", "Sn", "Ni", "Sn", "Ni", "Ni", "Ni", "Ni", "Sn", "Sn", "Ni", "Ni", "Sn", "Sn", "Sn", "Sn", "Sn", "Sn", "Ni", "Ni", "Ni", "Ni", "Sn", "Sn", "Sn", "Sn", "Ni", "Ni", "Sn", "Sn", "Sn", "Sn", "Ni", "Ni", "Ni", "Ni", "Sn", "Sn", "Sn", "Sn", "Ni", "Ni", "Sn", "Sn", "Sn", "Sn", "Ni", "Ni"], "cartesian_positions_angstrom": [[-6.095, 3.789, -16.736], [-0.092, 5.777, -16.564], [-0.029, 8.252, -15.79], [-5.933, 6.196, -15.711], [-0.34, 0.221, -15.526], [2.154, 5.645, -15.33], [-2.183, 1.852, -15.338], [-3.879, 3.65, -15.24], [-4.112, 7.923, -15.199], [-2.169, 6.232, -15.019], [-0.365, 3.6, -14.965], [-2.393, 9.713, -14.97], [-6.193, 4.055, -14.158], [0.206, 6.342, -13.902], [-4.26, 5.814, -13.737], [1.414, 8.389, -13.335], [-4.788, 8.037, -12.916], [4.016, 8.026, -12.663], [0.71, 4.064, -12.551], [-4.692, 3.943, -12.442], [0.033, 6.231, -11.562], [0.122, 9.847, -11.529], [-4.064, 9.934, -11.392], [-4.057, 6.1, -11.348], [0.041, 2.042, -11.275], [-1.956, 6.04, -10.062], [-1.954, 9.896, -10.061], [1.965, 6.092, -9.969], [-2.018, 2.082, -9.947], [-6.007, 6.012, -9.852], [-5.997, 3.917, -8.571], [-2.003, 4.077, -8.547], [-1.996, 7.978, -8.541], [2.027, 8.081, -8.53], [1.98, 4.065, -8.516], [-3.987, 12.025, -7.121], [-4.011, 4.014, -7.118], [-4.016, 8.037, -7.119], [0.012, 8.032, -7.112], [-0.013, 4.031, -7.093], [0.004, 10.037, -5.685], [-4.02, 6.026, -5.69], [-4.01, 10.033, -5.681], [0.004, 2.002, -5.691], [0.001, 6.034, -5.675], [2.007, 6.02, -4.257], [-2.007, 2.007, -4.257], [-2.007, 6.02, -4.257], [-2.007, 10.033, -4.257], [-6.02, 6.02, -4.257], [2.007, 8.027, -2.838], [-2.007, 4.013, -2.838], [-2.007, 8.027, -2.838], [-6.02, 4.013, -2.838], [-6.02, 8.027, -2.838], [-4.013, 8.027, -1.419], [0.0, 0.0, -1.419], [0.0, 4.013, -1.419], [0.0, 8.027, -1.419], [-4.013, 4.013, -1.419], [-4.013, 10.033, 0.0], [0.0, 2.007, 0.0], [0.0, 6.02, 0.0], [0.0, 10.033, 0.0], [-4.013, 6.02, 0.0], [-2.007, 6.02, 1.419], [-2.007, 10.033, 1.419], [-6.02, 6.02, 1.419], [2.007, 6.02, 1.419], [-2.007, 2.007, 1.419], [-2.007, 8.027, 2.838], [-6.02, 4.013, 2.838], [-6.02, 8.027, 2.838], [2.007, 8.027, 2.838], [-2.007, 4.013, 2.838], [0.0, 4.013, 4.257], [0.0, 8.027, 4.257], [-4.013, 4.013, 4.257], [-4.013, 8.027, 4.257], [0.0, 0.0, 4.257], [0.021, 6.02, 5.685], [-0.017, 10.033, 5.683], [-4.009, 6.017, 5.68], [-4.019, 10.035, 5.689], [-0.022, 2.006, 5.682], [-6.032, 6.0, 7.083], [-1.989, 6.019, 7.094], [-2.035, 1.994, 7.114], [-2.018, 10.03, 7.122], [2.016, 6.04, 7.141], [-5.958, 8.0, 8.494], [-2.048, 4.012, 8.505], [-1.934, 8.014, 8.543], [-6.118, 4.016, 8.544], [1.983, 8.049, 8.612], [0.021, 3.96, 9.83], [-4.1, 4.047, 9.91], [-3.931, 7.985, 9.93], [3.959, 8.031, 10.087], [-0.001, 8.052, 10.102], [0.024, 5.882, 11.334], [-4.053, 6.013, 11.403], [-4.062, 9.929, 11.416], [0.027, 2.1, 11.449], [-4.09, 2.146, 11.461], [-2.002, 5.269, 12.587], [1.974, 5.214, 12.707], [-2.03, 2.729, 12.732], [-2.14, 10.411, 12.832], [-5.979, 6.638, 12.907], [-7.467, 4.114, 14.698], [-1.584, 6.298, 15.003], [2.035, 6.375, 15.146], [-5.873, 6.03, 15.193], [-4.064, 4.308, 15.245], [-1.603, 9.623, 15.313], [-2.155, 1.806, 15.32], [0.355, 3.66, 15.535], [0.211, 7.985, 15.566], [-4.064, 7.714, 15.749], [-3.87, 10.092, 16.575], [-1.9, 4.089, 16.637], [-6.012, 3.758, 16.894], [0.078, 5.773, 16.954], [-5.786, 6.163, 17.865], [0.232, 8.199, 18.041], [-3.99, 7.909, 18.345], [-1.978, 1.925, 18.184], [2.267, 5.634, 18.352], [-3.809, 3.614, 18.317], [-0.212, 0.188, 18.142], [-2.206, 6.2, 18.217], [-2.218, 9.683, 18.669], [-0.174, 3.654, 18.646], [0.01, 6.074, 19.619], [-6.034, 4.064, 19.578], [-4.109, 5.709, 19.936], [1.943, 7.739, 19.953], [-1.905, 2.122, 20.856], [-3.915, 8.136, 20.922], [-6.352, 6.156, 21.183], [-0.315, 8.177, 21.232], [-2.115, 9.888, 21.314], [-0.108, 3.87, 21.221], [-3.893, 11.608, 21.32], [-1.896, 5.596, 21.322], [-4.326, 3.598, 21.602], [1.704, 5.616, 21.631], [1.894, 8.02, 22.609], [-4.136, 6.016, 22.577], [-2.222, 7.696, 22.928], [-0.221, 1.66, 22.904], [-0.032, 4.091, 23.816], [-2.043, 10.092, 23.962], [-4.453, 8.13, 24.18], [-2.477, 2.092, 24.161], [-4.251, 3.815, 24.198], [1.776, 5.833, 24.23], [-6.041, 5.546, 24.282], [-0.011, 7.548, 24.33], [-2.449, 5.569, 24.581], [3.585, 7.55, 24.679], [-0.261, 1.951, 25.521], [-2.255, 7.974, 25.598]]}, "structure_relaxed_in_r2scan": {"lattice_angstrom": [[4.013, 8.027, 0.0], [-8.027, 4.013, 0.0], [-0.296, 3.89, 42.546]], "species": ["Ni", "Ni", "Sn", "Sn", "Sn", "Sn", "Ni", "Sn", "Ni", "Sn", "Sn", "Sn", "Ni", "Ni", "Ni", "Ge", "Ge", "Ge", "Ge", "Ge", "Ge", "Ge", "Ge", "Ge", "Ge", "Ge", "Ge", "Ge", "Ge", "Ge", "Ge", "Ge", "Ge", "Ge", "Ge", "Ge", "Ge", "Ge", "Ge", "Ge", "Ge", "Ge", "Ge", "Ge", "Ge", "Ge", "Ge", "Ge", "Ge", "Ge", "Ge", "Ge", "Ge", "Ge", "Ge", "Ge", "Ge", "Ge", "Ge", "Ge", "Ge", "Ge", "Ge", "Ge", "Ge", "Ge", "Ge", "Ge", "Ge", "Ge", "Ge", "Ge", "Ge", "Ge", "Ge", "Ge", "Ge", "Ge", "Ge", "Ge", "Ge", "Ge", "Ge", "Ge", "Ge", "Ge", "Ge", "Ge", "Ge", "Ge", "Ge", "Ge", "Ge", "Ge", "Ge", "Ge", "Ge", "Ge", "Ge", "Ge", "Ge", "Ge", "Ge", "Ge", "Ge", "Ge", "Ge", "Ge", "Ge", "Ge", "Sn", "Sn", "Sn", "Ni", "Sn", "Sn", "Sn", "Sn", "Ni", "Sn", "Ni", "Ni", "Ni", "Ni", "Sn", "Sn", "Ni", "Ni", "Sn", "Sn", "Sn", "Sn", "Sn", "Sn", "Ni", "Ni", "Ni", "Ni", "Sn", "Sn", "Sn", "Sn", "Ni", "Ni", "Sn", "Sn", "Sn", "Sn", "Ni", "Ni", "Ni", "Ni", "Sn", "Sn", "Sn", "Sn", "Ni", "Ni", "Sn", "Sn", "Sn", "Sn", "Ni", "Ni"], "cartesian_positions_angstrom": [[-6.102, 3.796, -16.729], [-0.1, 5.78, -16.571], [-0.036, 8.244, -15.787], [-5.938, 6.193, -15.702], [-0.345, 0.205, -15.486], [2.161, 5.639, -15.309], [-2.194, 1.842, -15.323], [-3.881, 3.656, -15.226], [-4.103, 7.908, -15.194], [-2.151, 6.214, -14.986], [-0.369, 3.59, -14.932], [-2.377, 9.705, -14.951], [-6.196, 4.055, -14.136], [0.199, 6.306, -13.874], [-4.249, 5.849, -13.723], [1.383, 8.379, -13.311], [-4.808, 8.038, -12.887], [4.017, 8.012, -12.65], [0.705, 4.057, -12.51], [-4.652, 3.933, -12.44], [0.038, 6.211, -11.517], [0.12, 9.836, -11.505], [-4.074, 9.924, -11.372], [-4.06, 6.076, -11.326], [0.025, 2.027, -11.269], [-1.963, 6.04, -10.038], [-1.963, 9.905, -10.047], [1.974, 6.092, -9.945], [-2.024, 2.075, -9.922], [-6.02, 6.011, -9.848], [-6.008, 3.922, -8.563], [-1.997, 4.07, -8.528], [-2.0, 7.989, -8.529], [2.025, 8.075, -8.51], [1.977, 4.064, -8.506], [-3.992, 12.028, -7.106], [-4.016, 4.013, -7.118], [-4.018, 8.036, -7.113], [0.008, 8.032, -7.103], [-0.01, 4.028, -7.082], [0.004, 10.037, -5.681], [-4.024, 6.022, -5.69], [-4.01, 10.032, -5.677], [0.005, 2.003, -5.682], [0.002, 6.033, -5.671], [2.007, 6.02, -4.257], [-2.007, 2.007, -4.257], [-2.007, 6.02, -4.257], [-2.007, 10.033, -4.257], [-6.02, 6.02, -4.257], [2.007, 8.027, -2.838], [-2.007, 4.013, -2.838], [-2.007, 8.027, -2.838], [-6.02, 4.013, -2.838], [-6.02, 8.027, -2.838], [-4.013, 8.027, -1.419], [0.0, 0.0, -1.419], [0.0, 4.013, -1.419], [0.0, 8.027, -1.419], [-4.013, 4.013, -1.419], [-4.013, 10.033, 0.0], [0.0, 2.007, 0.0], [0.0, 6.02, 0.0], [0.0, 10.033, 0.0], [-4.013, 6.02, 0.0], [-2.007, 6.02, 1.419], [-2.007, 10.033, 1.419], [-6.02, 6.02, 1.419], [2.007, 6.02, 1.419], [-2.007, 2.007, 1.419], [-2.007, 8.027, 2.838], [-6.02, 4.013, 2.838], [-6.02, 8.027, 2.838], [2.007, 8.027, 2.838], [-2.007, 4.013, 2.838], [0.0, 4.013, 4.257], [0.0, 8.027, 4.257], [-4.013, 4.013, 4.257], [-4.013, 8.027, 4.257], [0.0, 0.0, 4.257], [0.019, 6.019, 5.683], [-0.011, 10.033, 5.68], [-4.006, 6.014, 5.678], [-4.012, 10.036, 5.685], [-0.015, 2.006, 5.68], [-6.026, 5.999, 7.08], [-1.988, 6.018, 7.094], [-2.027, 1.994, 7.109], [-2.01, 10.03, 7.113], [2.02, 6.035, 7.128], [-5.956, 8.0, 8.485], [-2.036, 4.011, 8.505], [-1.94, 8.018, 8.528], [-6.097, 4.009, 8.534], [1.997, 8.045, 8.587], [0.034, 3.966, 9.823], [-4.084, 4.04, 9.907], [-3.935, 7.98, 9.92], [3.978, 8.032, 10.06], [0.008, 8.043, 10.058], [0.037, 5.9, 11.317], [-4.035, 6.011, 11.4], [-4.051, 9.935, 11.395], [0.063, 2.088, 11.43], [-4.048, 2.117, 11.43], [-1.975, 5.271, 12.575], [1.976, 5.218, 12.687], [-1.988, 2.723, 12.685], [-2.101, 10.384, 12.799], [-5.958, 6.646, 12.89], [-7.442, 4.113, 14.635], [-1.59, 6.302, 14.993], [2.046, 6.388, 15.125], [-5.884, 6.043, 15.201], [-4.08, 4.3, 15.191], [-1.606, 9.618, 15.295], [-2.165, 1.838, 15.262], [0.324, 3.67, 15.475], [0.226, 7.992, 15.551], [-4.059, 7.707, 15.733], [-3.866, 10.089, 16.572], [-1.895, 4.081, 16.673], [-6.033, 3.769, 16.875], [0.048, 5.789, 16.946], [-5.792, 6.176, 17.854], [0.21, 8.204, 18.024], [-3.992, 7.917, 18.334], [-1.988, 1.924, 18.184], [2.254, 5.634, 18.323], [-3.826, 3.627, 18.286], [-0.218, 0.184, 18.137], [-2.227, 6.189, 18.217], [-2.214, 9.68, 18.668], [-0.16, 3.636, 18.647], [0.015, 6.05, 19.608], [-6.031, 4.048, 19.571], [-4.143, 5.735, 19.933], [1.928, 7.75, 19.936], [-1.928, 2.128, 20.844], [-3.938, 8.146, 20.928], [-6.358, 6.155, 21.192], [-0.316, 8.166, 21.233], [-2.121, 9.887, 21.327], [-0.121, 3.87, 21.236], [-3.894, 11.614, 21.312], [-1.912, 5.603, 21.317], [-4.317, 3.596, 21.58], [1.705, 5.616, 21.625], [1.904, 8.008, 22.614], [-4.144, 5.998, 22.596], [-2.232, 7.708, 22.934], [-0.241, 1.695, 22.88], [-0.064, 4.106, 23.829], [-2.083, 10.11, 23.964], [-4.468, 8.127, 24.184], [-2.488, 2.084, 24.159], [-4.262, 3.819, 24.193], [1.769, 5.843, 24.228], [-6.057, 5.562, 24.298], [-0.017, 7.562, 24.343], [-2.453, 5.573, 24.598], [3.575, 7.564, 24.686], [-0.27, 1.956, 25.535], [-2.263, 7.981, 25.612]]}}, {"contact_face": "(001)", "contact_strains_percent": [4.3, 4.2], "area_angstrom2": 80.5, "formula": "Ge90Ni27Sn36", "electron_barrier_eV": 0.73, "hole_barrier_eV": -0.07, "interface_energy_J_per_m2": 0.7, "k_mesh": [4, 4, 1], "largest_force_eV_per_angstrom": 0.045, "relaxation_settled": true, "thickest_mixed_layer_angstrom": 0.0, "contact_atoms": 63, "contact_atoms_over_3.6_angstrom_from_the_semiconductors": 45, "structure_from_the_learned_potential": {"lattice_angstrom": [[4.013, 8.027, 0.0], [-8.027, 4.013, 0.0], [-3.889, 1.63, 40.894]], "species": ["Sn", "Sn", "Sn", "Sn", "Sn", "Sn", "Ni", "Ni", "Ni", "Sn", "Sn", "Sn", "Ni", "Ni", "Sn", "Sn", "Sn", "Ni", "Ge", "Ge", "Ge", "Ge", "Ge", "Ge", "Ge", "Ge", "Ge", "Ge", "Ge", "Ge", "Ge", "Ge", "Ge", "Ge", "Ge", "Ge", "Ge", "Ge", "Ge", "Ge", "Ge", "Ge", "Ge", "Ge", "Ge", "Ge", "Ge", "Ge", "Ge", "Ge", "Ge", "Ge", "Ge", "Ge", "Ge", "Ge", "Ge", "Ge", "Ge", "Ge", "Ge", "Ge", "Ge", "Ge", "Ge", "Ge", "Ge", "Ge", "Ge", "Ge", "Ge", "Ge", "Ge", "Ge", "Ge", "Ge", "Ge", "Ge", "Ge", "Ge", "Ge", "Ge", "Ge", "Ge", "Ge", "Ge", "Ge", "Ge", "Ge", "Ge", "Ge", "Ge", "Ge", "Ge", "Ge", "Ge", "Ge", "Ge", "Ge", "Ge", "Ge", "Ge", "Ge", "Ge", "Ge", "Ge", "Ge", "Ge", "Ni", "Sn", "Sn", "Sn", "Ni", "Ni", "Sn", "Sn", "Sn", "Ni", "Ni", "Ni", "Sn", "Sn", "Sn", "Sn", "Sn", "Sn", "Ni", "Ni", "Ni", "Ni", "Ni", "Ni", "Sn", "Sn", "Sn", "Sn", "Sn", "Sn", "Ni", "Ni", "Ni", "Sn", "Sn", "Sn", "Sn", "Sn", "Sn", "Ni", "Ni", "Ni", "Ni", "Ni", "Ni"], "cartesian_positions_angstrom": [[-0.467, 9.382, -16.325], [-4.435, 8.066, -16.329], [-0.445, 2.684, -16.314], [0.625, 6.178, -15.878], [-3.38, 4.861, -15.873], [-3.484, 11.53, -15.721], [-2.64, 2.556, -14.833], [1.406, 3.873, -14.818], [-2.629, 9.231, -14.756], [-5.879, 5.551, -13.955], [-1.838, 6.887, -13.935], [2.017, 8.207, -13.898], [0.606, 5.892, -13.406], [-3.375, 4.714, -13.384], [-4.846, 2.529, -13.347], [-0.823, 3.689, -13.279], [-4.746, 8.798, -13.193], [-3.496, 11.652, -13.121], [-3.944, 6.244, -11.683], [0.018, 1.507, -11.634], [0.059, 6.726, -11.331], [-3.963, 10.491, -11.178], [-0.053, 9.276, -11.151], [-5.979, 5.998, -10.179], [-2.013, 6.127, -10.06], [-1.955, 1.869, -10.032], [2.004, 6.167, -9.87], [-1.994, 9.949, -9.801], [-1.984, 4.011, -8.723], [1.982, 3.992, -8.665], [-5.949, 4.064, -8.579], [-2.084, 7.96, -8.413], [2.033, 8.081, -8.377], [-0.015, 4.013, -7.203], [-3.943, 4.019, -7.169], [-4.112, 8.009, -7.09], [-7.945, 4.035, -7.08], [-0.029, 8.032, -7.045], [-0.0, 10.064, -5.682], [-4.017, 5.999, -5.688], [-4.014, 10.034, -5.682], [0.009, 2.041, -5.694], [-0.0, 5.991, -5.692], [2.007, 6.02, -4.257], [-2.007, 2.007, -4.257], [-2.007, 6.02, -4.257], [-2.007, 10.033, -4.257], [-6.02, 6.02, -4.257], [2.007, 8.027, -2.838], [-2.007, 4.013, -2.838], [-2.007, 8.027, -2.838], [-6.02, 4.013, -2.838], [-6.02, 8.027, -2.838], [-4.013, 8.027, -1.419], [0.0, 0.0, -1.419], [0.0, 4.013, -1.419], [0.0, 8.027, -1.419], [-4.013, 4.013, -1.419], [-4.013, 10.033, 0.0], [0.0, 2.007, 0.0], [0.0, 6.02, 0.0], [0.0, 10.033, 0.0], [-4.013, 6.02, 0.0], [-2.007, 6.02, 1.419], [-2.007, 10.033, 1.419], [-6.02, 6.02, 1.419], [2.007, 6.02, 1.419], [-2.007, 2.007, 1.419], [-2.007, 8.027, 2.838], [-6.02, 4.013, 2.838], [-6.02, 8.027, 2.838], [2.007, 8.027, 2.838], [-2.007, 4.013, 2.838], [0.0, 4.013, 4.257], [0.0, 8.027, 4.257], [-4.013, 4.013, 4.257], [-4.013, 8.027, 4.257], [0.0, 0.0, 4.257], [-0.001, 6.024, 5.689], [-0.013, 10.028, 5.69], [-4.01, 6.02, 5.684], [-4.018, 10.034, 5.681], [-0.002, 2.004, 5.68], [-6.02, 6.017, 7.102], [-2.01, 1.973, 7.103], [2.009, 6.04, 7.113], [-2.007, 6.049, 7.121], [-2.027, 9.997, 7.122], [-1.982, 4.004, 8.465], [-6.106, 3.99, 8.504], [-5.924, 8.041, 8.512], [1.936, 8.02, 8.595], [-1.996, 8.025, 8.634], [-4.043, 3.955, 9.799], [0.073, 4.077, 9.834], [3.94, 7.976, 10.007], [-3.996, 8.046, 10.092], [-0.022, 8.03, 10.15], [-0.011, 2.091, 11.226], [-4.012, 5.868, 11.289], [-4.065, 2.143, 11.459], [0.004, 5.909, 11.48], [-4.059, 10.051, 11.604], [-1.953, 2.766, 12.575], [-6.07, 5.556, 12.601], [-2.07, 5.315, 12.75], [-2.031, 10.527, 13.056], [1.928, 5.795, 13.106], [-6.539, 4.398, 14.542], [-5.295, 7.259, 14.608], [-1.183, 8.35, 14.699], [-1.172, 1.486, 14.769], [1.367, 7.324, 14.808], [-2.606, 6.142, 14.828], [-4.026, 3.834, 15.319], [-0.172, 5.155, 15.361], [-4.159, 10.504, 15.375], [0.62, 2.81, 16.181], [-3.417, 8.167, 16.235], [0.632, 9.486, 16.256], [-6.551, 4.522, 17.144], [1.372, 7.182, 17.298], [-2.637, 5.864, 17.302], [-1.564, 9.35, 17.732], [-5.599, 7.982, 17.748], [-1.542, 2.654, 17.746], [-0.097, 4.945, 17.968], [-4.112, 10.287, 17.949], [-4.09, 3.596, 17.946], [-6.236, 3.329, 19.473], [-2.226, 4.658, 19.526], [1.791, 5.994, 19.525], [-0.776, 7.003, 19.645], [3.261, 8.335, 19.621], [-4.796, 5.643, 19.639], [0.293, 3.784, 20.242], [-3.719, 9.136, 20.231], [-3.712, 2.452, 20.254], [-6.97, 5.495, 21.161], [-2.949, 6.836, 21.157], [1.071, 8.177, 21.154], [-6.2, 3.193, 22.063], [-2.179, 4.535, 22.085], [1.836, 5.874, 22.075], [-1.102, 8.022, 22.676], [-1.131, 1.318, 22.694], [-5.12, 6.662, 22.67], [0.343, 3.657, 22.788], [-3.668, 9.006, 22.787], [-3.671, 2.308, 22.84], [-1.806, 10.07, 24.366], [-1.781, 3.378, 24.364], [2.23, 4.708, 24.347]]}, "structure_relaxed_in_r2scan": {"lattice_angstrom": [[4.013, 8.027, 0.0], [-8.027, 4.013, 0.0], [-3.9, 1.662, 40.914]], "species": ["Sn", "Sn", "Sn", "Sn", "Sn", "Sn", "Ni", "Ni", "Ni", "Sn", "Sn", "Sn", "Ni", "Ni", "Sn", "Sn", "Sn", "Ni", "Ge", "Ge", "Ge", "Ge", "Ge", "Ge", "Ge", "Ge", "Ge", "Ge", "Ge", "Ge", "Ge", "Ge", "Ge", "Ge", "Ge", "Ge", "Ge", "Ge", "Ge", "Ge", "Ge", "Ge", "Ge", "Ge", "Ge", "Ge", "Ge", "Ge", "Ge", "Ge", "Ge", "Ge", "Ge", "Ge", "Ge", "Ge", "Ge", "Ge", "Ge", "Ge", "Ge", "Ge", "Ge", "Ge", "Ge", "Ge", "Ge", "Ge", "Ge", "Ge", "Ge", "Ge", "Ge", "Ge", "Ge", "Ge", "Ge", "Ge", "Ge", "Ge", "Ge", "Ge", "Ge", "Ge", "Ge", "Ge", "Ge", "Ge", "Ge", "Ge", "Ge", "Ge", "Ge", "Ge", "Ge", "Ge", "Ge", "Ge", "Ge", "Ge", "Ge", "Ge", "Ge", "Ge", "Ge", "Ge", "Ge", "Ge", "Ni", "Sn", "Sn", "Sn", "Ni", "Ni", "Sn", "Sn", "Sn", "Ni", "Ni", "Ni", "Sn", "Sn", "Sn", "Sn", "Sn", "Sn", "Ni", "Ni", "Ni", "Ni", "Ni", "Ni", "Sn", "Sn", "Sn", "Sn", "Sn", "Sn", "Ni", "Ni", "Ni", "Sn", "Sn", "Sn", "Sn", "Sn", "Sn", "Ni", "Ni", "Ni", "Ni", "Ni", "Ni"], "cartesian_positions_angstrom": [[-0.476, 9.382, -16.32], [-4.44, 8.085, -16.321], [-0.451, 2.689, -16.297], [0.635, 6.186, -15.866], [-3.378, 4.875, -15.853], [-3.5, 11.526, -15.688], [-2.648, 2.561, -14.825], [1.407, 3.886, -14.791], [-2.637, 9.226, -14.746], [-5.884, 5.561, -13.937], [-1.829, 6.908, -13.938], [2.006, 8.214, -13.887], [0.591, 5.903, -13.398], [-3.377, 4.715, -13.366], [-4.84, 2.507, -13.328], [-0.817, 3.676, -13.256], [-4.746, 8.703, -13.132], [-3.504, 11.682, -13.085], [-3.963, 6.21, -11.635], [0.014, 1.512, -11.596], [0.058, 6.749, -11.31], [-3.956, 10.458, -11.168], [-0.051, 9.276, -11.122], [-5.994, 5.99, -10.135], [-1.999, 6.127, -10.04], [-1.96, 1.866, -10.006], [1.998, 6.158, -9.863], [-1.996, 9.954, -9.778], [-1.985, 4.008, -8.7], [1.984, 3.995, -8.642], [-5.955, 4.056, -8.548], [-2.075, 7.96, -8.4], [2.029, 8.068, -8.364], [-0.013, 4.018, -7.187], [-3.948, 4.013, -7.15], [-4.104, 8.005, -7.082], [-7.955, 4.036, -7.068], [-0.025, 8.03, -7.035], [-0.001, 10.057, -5.674], [-4.017, 5.997, -5.681], [-4.013, 10.031, -5.678], [0.007, 2.04, -5.688], [0.0, 5.992, -5.686], [2.007, 6.02, -4.257], [-2.007, 2.007, -4.257], [-2.007, 6.02, -4.257], [-2.007, 10.033, -4.257], [-6.02, 6.02, -4.257], [2.007, 8.027, -2.838], [-2.007, 4.013, -2.838], [-2.007, 8.027, -2.838], [-6.02, 4.013, -2.838], [-6.02, 8.027, -2.838], [-4.013, 8.027, -1.419], [0.0, 0.0, -1.419], [0.0, 4.013, -1.419], [0.0, 8.027, -1.419], [-4.013, 4.013, -1.419], [-4.013, 10.033, 0.0], [0.0, 2.007, 0.0], [0.0, 6.02, 0.0], [0.0, 10.033, 0.0], [-4.013, 6.02, 0.0], [-2.007, 6.02, 1.419], [-2.007, 10.033, 1.419], [-6.02, 6.02, 1.419], [2.007, 6.02, 1.419], [-2.007, 2.007, 1.419], [-2.007, 8.027, 2.838], [-6.02, 4.013, 2.838], [-6.02, 8.027, 2.838], [2.007, 8.027, 2.838], [-2.007, 4.013, 2.838], [0.0, 4.013, 4.257], [0.0, 8.027, 4.257], [-4.013, 4.013, 4.257], [-4.013, 8.027, 4.257], [0.0, 0.0, 4.257], [-0.001, 6.023, 5.684], [-0.011, 10.028, 5.684], [-4.012, 6.02, 5.681], [-4.015, 10.034, 5.676], [0.0, 2.003, 5.675], [-6.021, 6.02, 7.099], [-2.008, 1.98, 7.092], [2.01, 6.042, 7.104], [-2.008, 6.047, 7.111], [-2.022, 9.997, 7.114], [-1.984, 4.005, 8.455], [-6.095, 3.99, 8.49], [-5.931, 8.045, 8.504], [1.941, 8.026, 8.572], [-1.997, 8.019, 8.613], [-4.038, 3.968, 9.784], [0.066, 4.077, 9.82], [3.946, 7.981, 9.971], [-3.994, 8.042, 10.065], [-0.022, 8.029, 10.122], [-0.011, 2.084, 11.2], [-4.008, 5.878, 11.283], [-4.061, 2.144, 11.427], [-0.008, 5.909, 11.46], [-4.041, 10.059, 11.556], [-1.956, 2.762, 12.544], [-6.079, 5.589, 12.589], [-2.066, 5.288, 12.729], [-2.022, 10.522, 13.016], [1.955, 5.825, 13.055], [-6.53, 4.363, 14.504], [-5.292, 7.348, 14.548], [-1.19, 8.358, 14.673], [-1.181, 1.501, 14.747], [1.369, 7.32, 14.786], [-2.596, 6.132, 14.817], [-4.013, 3.819, 15.304], [-0.178, 5.126, 15.357], [-4.15, 10.486, 15.356], [0.63, 2.806, 16.165], [-3.415, 8.146, 16.208], [0.641, 9.471, 16.244], [-6.533, 4.518, 17.107], [1.372, 7.155, 17.272], [-2.643, 5.844, 17.285], [-1.555, 9.338, 17.713], [-5.592, 7.955, 17.738], [-1.529, 2.646, 17.738], [-0.093, 4.93, 17.985], [-4.106, 10.252, 17.928], [-4.071, 3.567, 17.943], [-6.256, 3.366, 19.453], [-2.257, 4.718, 19.54], [1.772, 6.046, 19.532], [-0.783, 7.046, 19.631], [3.247, 8.356, 19.592], [-4.808, 5.667, 19.627], [0.289, 3.797, 20.248], [-3.726, 9.145, 20.23], [-3.724, 2.467, 20.267], [-6.978, 5.484, 21.144], [-2.952, 6.841, 21.163], [1.074, 8.199, 21.183], [-6.194, 3.19, 22.061], [-2.177, 4.538, 22.098], [1.834, 5.873, 22.081], [-1.095, 8.015, 22.702], [-1.124, 1.313, 22.736], [-5.12, 6.636, 22.697], [0.352, 3.622, 22.796], [-3.646, 8.964, 22.787], [-3.661, 2.29, 22.874], [-1.835, 10.12, 24.385], [-1.799, 3.435, 24.401], [2.214, 4.745, 24.344]]}}], "notes_on_the_results": {"notes": ["at hole barriers under 0.02 eV the Fermi level is inside r²SCAN's own valence band, whose holes may hold the barrier up"]}, "run_times": ["structure search with the learned potential PET-MAD, 6 runs (129 to 175 atoms): 446 to 912 s each on 16 vCPUs (AMD EPYC, Intel Xeon).", "r²SCAN relaxation in our DFT code, 3 runs (153 to 173 atoms): 192 to 487 s each on 16 vCPUs (AMD EPYC, Intel Xeon).", "r²SCAN single point in our DFT code (173 atoms): 263 s on 60 vCPUs (AMD EPYC).", "r²SCAN relaxation in our DFT code (175 atoms): 121 s on 60 vCPUs (AMD EPYC).", "r²SCAN single point in our DFT code, 3 runs (153 to 175 atoms): 164 to 252 s each on 60 vCPUs (Intel Xeon)."]}